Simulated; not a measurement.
{"formula": "NbOF3", "space_group": "Cmcm", "property": "point defect", "of": {"defect": "O vacancy"}, "method": {"name": "r²SCAN+rVV10 supercell at one k-point, searched from several starting structures in PBEsol, corrected for its size, and set against HSE06's band edges", "program": "VASP 6.6.1, with our DFT code for the band edges and the permittivity, and pydefect 0.10.1 for the correction", "known_error": "Seven anion vacancies' levels were 0.6 eV from measured ones on average; formation energies were 0.5 eV off for Schottky and Frenkel pairs, nearly all in halides, and a like calculation of neutral oxygen vacancies was 0.8 eV off."}, "notes": ["Charges from +2 to 0 were calculated, in a supercell of 80 atoms whose images lie 11.1 Å apart. There, at one mean-value k-point, away from Γ, VASP relaxed six defect structures with PBEsol, and then, with r²SCAN+rVV10, the best at each charge that the defect held. A relaxation stops, often at its first step in the second functional, once it is predicted to gain under 4 meV more in the first or 8 meV in the second, and that gain is counted. One that runs out of steps may have up to 50 meV left. The size correction (after Kumagai and Oba) uses a static permittivity of 5 to 161 by axis.", "Only the nearest neighbours are listed, so longer bonds may be left out. In such a compound of Nb, HSE06's gap may be too wide as well as too narrow, and the levels' depths err with it. The edges' error also passes into the formation energies of charged states, and of those with a shallow or localised carrier.", "The remaining notes are on the crystal's structure and ground state.", "In a wide-gap oxide of Ti, V, Nb, Ta, Mo or W, the gap in r²SCAN+rVV10 is typically 0 to 15% below the measured edge of absorption, by our tests."], "caution": "Some of these results are doubtful; see the notes after them.", "structure": {"cell": {"a": 8.184, "b": 5.575, "c": 5.615}, "sites": [["Nb", "4c", 0, 0.2236, 0.25], ["O", "4a", 0, 0, 0], ["F", "4b", 0, 0.5, 0], ["F", "8g", 0.224, 0.2902, 0.25]], "relaxed_in": "r²SCAN+rVV10", "starting_structure": "a calculated one from the Open Quantum Materials Database"}, "values": {"host_band_gap_eV": 4.04, "stable_charges": null, "transition_levels": [{"charges": "+2/+1", "above_valence_band_eV": null, "below_conduction_band_eV": null}, {"charges": "+1/0", "above_valence_band_eV": null, "below_conduction_band_eV": null}], "formation_energy_with_fermi_level_at_valence_band_top_eV": {"+2": null, "+1": -3.28, "0": null}, "formation_energy_with_fermi_level_in_mid_gap_eV": null, "growth_for_these_energies": {"favours_the_defect": "most", "chemical_potentials_from_elements_at_0_K_eV": {"O": -3.89}, "in_equilibrium_with": ["solid NbF₅ from the Materials Project", "solid Nb₂F₅ from the Materials Project"]}, "opposite_growth": {"chemical_potentials_from_elements_at_0_K_eV": {"O": -1.1}, "in_equilibrium_with": ["O₂ gas at 1000 K and 1 bar"], "adds_to_formation_energy_eV": 2.79}, "unpaired_electrons": {"+2": 0, "+1": 1}}, "ground_state": {"method": "r²SCAN+rVV10", "program": "our DFT code", "energy_above_hull_meV_per_atom": 0, "magnetic_order": "none"}, "notes_on_the_results": {"notes": ["Aligned by the mean electrostatic potential, HSE06's valence-band top lies 0.71 eV below r²SCAN+rVV10's, and its conduction-band bottom 0.36 eV above r²SCAN+rVV10's, whose gap is 2.98 eV with the supercell's settings. Unless it is said below, a deep level stays put while those edges move, so its depth changes by that edge's shift.", "The level (+1/0) isn't given: a further electron may well be held like the one before it, but this method can't show how deeply. It isn't known whether the defect can turn negative.", "At a charge of +2, its 2 nearest Nb (at first 1.88 Å away) move about 0.2 Å outwards. At a charge of +1, with one unpaired electron and 86% of the atoms' spin on eight Nb, one F atom nearby moves 1.9 Å towards the site, and then has 2 Nb at 1.99 to 2.26 Å and 3 F at 2.28 to 2.40 Å, while one other F atom moves 1.9 Å towards the site.", "The following capture's numbers are only for information, and aren't settled, since the energy of one of its two charges isn't. At a charge of +1 the defect can capture a hole from the valence-band top, which frees 2.51 eV. Its luminescence isn't settled, since with the atoms held the charge of +2 came out below its relaxed state, so these numbers are only for information. The relaxation is −1.05 eV within the cell, and −0.72 eV with the correction for its size, which would put the emission's peak at 3.23 eV.", "These further numbers aren't settled. By r²SCAN+rVV10's own states, at +2, +1 and 0, (+1/0) lies 1.90 eV inside the conduction band. A carrier in a wide orbital is counted from its band edge there, and moves with it from r²SCAN to HSE06. The energy of so spread an electron depends on the cell. At its one k-point, the perfect crystal's lowest empty level lies 0.20 eV above the conduction-band bottom.", "At a charge of +2 the search missed a lower structure, that of the next charge, so its energy and levels aren't settled. That charge may be the lowest in mid-gap, so the energy there isn't settled. With the Fermi level at the valence-band top, F on O's site and a distant vacancy of F together cost 1.8 eV less, so there this vacancy may turn into such a pair.", "These numbers aren't settled, and are only for information. The charges that came out stable are +2, +1 and 0. With the Fermi level at the valence-band top, the formation energy came out at −5.78 eV at a charge of +2 and 0.75 eV or less at 0. A bound isn't a run's energy, but that of the next charge with a weakly bound carrier added. Counted from the valence-band top, the runs put the level (+2/+1) at 2.50 eV. In mid-gap the formation energy came out at −1.74 eV.", "F₂ and O₂ are taken as no richer than at 1000 K and 1 bar, and all else is at 0 K. With the Fermi level less than 3.28 eV above the valence-band top its energy is below zero, so it would form until it had pushed the Fermi level back."]}, "run_times": {"this_property": ["Our DFT code, r²SCAN single point, 2 runs (10 atoms): 5 s (72 k-points) and 8 s (300 k-points) on 4 vCPUs (AMD EPYC).", "Our DFT code, r²SCAN single point with band energies, 2 runs (10 atoms, 72 k-points): 7 s (bands at 4 k-points) and 9 s (bands at 92 k-points) on 4 vCPUs (AMD EPYC).", "Our DFT code, HSE06 single point (10 atoms, 48 k-points): 16 s on 16 vCPUs (AMD EPYC).", "Our DFT code, r²SCAN single point with band energies (10 atoms, 180 k-points, bands at 4 k-points): 6 s on 4 vCPUs (AMD EPYC).", "Our DFT code, r²SCAN DFPT Γ-point phonons, permittivity and Born charges with their ground state (10 atoms, 72 k-points, further k-points of its own for the field's response): 31 s on 16 vCPUs (AMD EPYC).", "pydefect, finite-size charge corrections, 7 runs: 2 to 3 s each on 4 vCPUs, summing to 17 s.", "Its runs, timed or not, include those on the perfect crystal, and any on an element, but not those behind its hull of competing phases."]}}